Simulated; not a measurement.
{"formula": "MnPdGe", "space_group": "P-62m", "property": "surface energy and work function", "of": {"face": "(1 1 -2 1)", "terminations": ["PdGe, with Mn at 0.41 Å beneath it as cut", "2 Ge, with 2 Mn at 0.22 Å beneath it as cut"]}, "method": {"name": "r²SCAN on a slab", "program": "dft", "known_error": "In our r²SCAN tests on four faces of Fe and Ni, work functions were 0.25 to 1.0 eV too low, and Fe's mean surface energy matched measurement; other magnets' are untested."}, "notes": ["The slab was started in the crystal's magnetic order, and no other was tried at the face.", "The surface stress is rough: in our test on one face of a metal, it went from 0.8 to 1.9 N/m with the mesh and the thickness.", "The moments are sizes, for each element's outermost atoms, however deep those lie. Each is within a sphere whose radius is about 0.4 of its atom's shortest bond, so a change in that bond at the face changes the value by that alone.", "The cut breaks 15.9 Mn–Pd (2.84 to 3.00 Å), 12.4 Mn–Ge (2.71 to 2.72 Å), 8.9 Pd–Ge (2.48 to 2.51 Å) and 3.5 Pd–Pd (2.98 Å) bonds per nm², for the two new faces together.", "The slab's two sides differ, so its energy and stress are their means, and any pair of numbers is in the order of the terminations.", "The slab is bare and stoichiometric. A learned potential (PET-OMat) chose its cut and starting positions, from which r²SCAN relaxed it, with its middle held. A reconstruction may have been missed, and no other thickness was tried.", "The remaining notes are on the crystal's structure and ground state.", "r²SCAN can give a metal moments that are too large, or that the real one lacks, and can choose the wrong order.", "r²SCAN's large moments on Mn made several metals' volumes over 5% too large in our tests."], "structure": {"cell": {"a": 6.617, "c": 3.653}, "sites": [["Mn", "3f", 0.4112, 0, 0], ["Pd", "3g", 0.7396, 0, 0.5], ["Ge", "1a", 0, 0, 0], ["Ge", "2d", "1/3", "2/3", 0.5]], "relaxed_in": "r²SCAN", "starting_structure": "a measured one from the Crystallography Open Database", "slab": {"atoms": 45, "thickness_A": 12.3, "surface_cell": {"a": 7.56, "b": 7.56, "gamma": 98.6}}}, "values": {"mean_surface_energy_J_per_m2": 1.05, "work_function_eV": [4.67, 4.59], "mean_tensile_surface_stress_averaged_over_directions_N_per_m": 1.8, "outer_atoms_move_out_from_slab_middle_A": [{"Ge": 0.23, "Pd": -0.31}, {"Ge": -0.04}], "moment_within_spheres_of_topmost_atoms_μB": [{"Mn": 4.09}, {"Mn": 3.96}], "their_moment_within_spheres_in_the_crystal_μB": [{"Mn": 3.9}, {"Mn": 3.9}]}, "ground_state": {"method": "r²SCAN", "program": "dft", "energy_above_hull_meV_per_atom": 0, "magnetic_order": "ferromagnetic"}, "run_times": {"this_property": ["The learned potential PET-OMat, first guess at the structure, which DFT may not use (9 atoms): 8 s on 4 vCPUs (AMD EPYC).", "The learned potential PET-OMat, screening and relaxations of candidate slabs, 3 runs (at most 96 atoms): from 21 s (1 face) to 2.9 min (11 faces) on 16 vCPUs (Intel Xeon), summing to 4.2 min.", "r²SCAN relaxation in a fixed cell, 3 runs (spin-polarised, cell with vacuum): from 65 s (27 atoms, 36 k-points, 5 steps) to 3.1 min (45 atoms, 25 k-points, 5 steps) on 16 vCPUs (AMD EPYC), summing to 5.8 min.", "r²SCAN single point (45 atoms, 64 k-points, spin-polarised, cell with vacuum): 9 s on one H100 GPU.", "r²SCAN single point (9 atoms, 1,728 k-points, spin-polarised): 5.2 min on 4 vCPUs (Intel Xeon 6975P-C).", "r²SCAN single point, 4 runs (spin-polarised): from 25 s (9 atoms, 1,458 k-points) to 97 s (18 atoms, 135 k-points, cell with vacuum) on 16 vCPUs (AMD EPYC), summing to 4.8 min.", "Together these used 4.3 vCPU-hours and 9 s of an H100.", "These runs were for 3 cuts of its faces together."]}}